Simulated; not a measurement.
{"formula": "AlSn4Sb5", "space_group": "R3m", "property": "orbital make-up of the electronic states", "method": {"name": "r²SCAN+rVV10, with Löwdin's projections of the states", "program": "our DFT code", "known_error": "In our tests on 61 crystals, our DFT code and VASP agreed within 0.05 eV on a centre and 1 point on a share nine times in ten, but another choice of orbitals often changes a share by 10 to 60% of itself, and typically moves a centre by 0.1 eV, or by 0.3 for an early metal's d and 0.7 for a metal's p."}, "notes": ["Our DFT code projects the states on free atoms' orbitals, made orthogonal by Löwdin's method, and our own script averages over energy, so counts and shares are approximate.", "A shell's centre is the mean energy of the middle 80% of its filled states, over all its element's atoms, and its marks are the means around their 10% and 90% points. Its count includes its share of the bonds, so a formally empty shell has one too.", "Energies are from the valence-band top, and states are counted down to −17 eV. A shell may have gaps between its marks, so its centre is a mean and needn't be a level. Weight in a distant band can pull a mark far out, and the centre too.", "The shares of the highest filled and the lowest empty state are means over any states that are degenerate with them. Those within 0.3 eV can differ, since a flatter band nearby can outweigh that state.", "The rest of the states lies in shells that aren't named, such as most elements' outer s, or in no orbital, as between the atoms.", "These states are calculated without spin–orbit coupling, which would split Sb 5p and Sn 5p, and could mix or swap the make-up of the band edges.", "The remaining notes are on the crystal's structure and ground state.", "With spin–orbit coupling a gap in r²SCAN+rVV10 is usually too narrow, so it needn't be nearer the real one than the gap without."], "caution": "The crystal's structure or ground state is in some doubt; see the notes after the results.", "structure": {"cell": {"a": 4.357, "c": 68.837}, "sites": [["Al", "3a", 0, 0, 0], ["Sn", "3a", 0, 0, 0.1952], ["Sn", "3a", 0, 0, 0.3873], ["Sn", "3a", 0, 0, 0.6079], ["Sn", "3a", 0, 0, 0.8005], ["Sb", "3a", 0, 0, 0.1543], ["Sb", "3a", 0, 0, 0.3463], ["Sb", "3a", 0, 0, 0.5477], ["Sb", "3a", 0, 0, 0.7398], ["Sb", "3a", 0, 0, 0.9619]], "relaxed_in": "r²SCAN+rVV10", "starting_structure": "a calculated one from the Alexandria database"}, "values": {"filled_shells": {"Al 3p": {"electrons_per_atom": 1.9, "centre_eV": null, "lower_mark_eV": null, "upper_mark_eV": -1.5}, "Sn 5s": {"electrons_per_atom": 1.6, "centre_eV": -7.11, "lower_mark_eV": -10.7, "upper_mark_eV": -2.6}, "Sn 5p": {"electrons_per_atom": 2.4, "centre_eV": -3.02, "lower_mark_eV": null, "upper_mark_eV": -0.8}, "Sb 5s": {"electrons_per_atom": 1.6, "centre_eV": -9.47, "lower_mark_eV": -11.0, "upper_mark_eV": -4.9}, "Sb 5p": {"electrons_per_atom": 3.4, "centre_eV": -2.85, "lower_mark_eV": -6.5, "upper_mark_eV": -1.0}}, "shares_within_0.3_eV_of_the_valence_band_top_percent": {"Sb 5p": 50, "Sn 5p": 31, "Sn 5s": 8, "Al 3p": 4, "Sb 5s": 3, "the rest": 4}, "shares_within_0.3_eV_of_the_conduction_band_bottom_percent": {"Sb 5p": 40, "Sn 5p": 26, "Sn 5s": 18, "Sb 5s": 9, "Al 3p": 2, "the rest": 5}, "shares_of_the_highest_filled_state_percent": {"Sb 5p": 48, "Sn 5p": 29, "Sn 5s": 10, "Sb 5s": 5, "Al 3p": 4, "the rest": 4}, "shares_of_the_lowest_empty_state_percent": {"Sb 5p": 37, "Sn 5p": 29, "Sn 5s": 18, "Sb 5s": 10, "Al 3p": 1, "the rest": 5}}, "ground_state": {"method": "r²SCAN+rVV10", "program": "our DFT code", "energy_above_hull_meV_per_atom": 127, "magnetic_order": "none"}, "notes_on_the_results": {"notes": ["Part of Al 3p lies far down, among the s bands, which pull its lower mark down to −10.3 eV, and can pull its centre too, which comes out at −4.38 eV, so neither is given as a value.", "Part of Sn 5p lies far down, among the s bands, which pull its lower mark down to −9.0 eV, so that isn't given as a value.", "The remaining notes are on the crystal's structure and ground state.", "In r²SCAN+rVV10, a gap as narrow as this crystal's is often half the real one, or less."]}, "run_times": {"this_property": ["Our DFT code, r²SCAN+rVV10 single point with density of states (10 atoms, 8×8×8 k-mesh, 15×15×15 k-mesh for the density of states): 2.2 min on 16 vCPUs (AMD EPYC)."]}}